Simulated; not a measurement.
{"formula": "InGaAsP", "space_group": "R3m", "property": "Seebeck coefficient against doping and temperature", "of": {"carriers": "holes"}, "method": {"name": "Boltzmann equation at a constant relaxation time, on HSE06's bands with spin–orbit coupling, as our own script fitted them to its levels and r²SCAN's", "program": "The DFT code and BoltzTraP2 26.3.1", "known_error": "In our tests on 16 doped crystals with gaps under 1 eV in r²SCAN, it missed 66 measured coefficients by 20 μV/K in the median, and nine in ten by under 70."}, "notes": ["BoltzTraP2 interpolated the bands from 175 k-points that symmetry leaves distinct, and misses further points near the edges by about 1 meV.", "The undoped values hang on the gap, and the coefficient above all on the assumption that electrons and holes have the same relaxation time. At 300 and 600 K they hold only for a perfect crystal, since a real one's defects can outnumber so few carriers. At 300 K the coefficient can be tens of μV/K off, since the sums count no state over 18 kT from the Fermi level.", "Each mass is that of one parabolic band with as many holes and the same conductivity or Seebeck coefficient. Those are of the holes alone, and count the undoped crystal's own among them.", "The values without an axis are for grains of all orientations side by side.", "While one sign of carrier conducts, the coefficient depends on how the relaxation time changes with energy, and not on its length. The second set of values has scattering in proportion to the density of states, which in doped crystals missed measurements by more, nearly always falling short, and sometimes had the wrong sign.", "Doping only moves the Fermi level in the static crystal's bands, which is crude at 10²¹ per cm³. Phonon drag and polarons are left out, and whether the crystal can be so doped or so heated isn't calculated."], "caution": "Some of these results are doubtful; see the notes after them.", "values": {"net_doping_per_cm3": [1e+18, 1e+19, 1e+20, 1e+21], "seebeck_coefficient_microvolt_per_K": {"300 K": [345, 175, 84, 28], "600 K": [489, 302, 157, 58], "900 K": [332, 382, 214, 86]}, "seebeck_coefficient_with_scattering_by_density_of_states_microvolt_per_K": {"300 K": [255, 87, 26, 12], "600 K": [363, 188, 63, 25], "900 K": [-248, 231, 108, 39]}, "seebeck_coefficient_by_axis_microvolt_per_K": {"a": {"300 K": [342, 172, 83, 28], "600 K": [487, 300, 156, 57], "900 K": [355, 382, 213, 84]}, "c": {"300 K": [381, 207, 90, 30], "600 K": [512, 324, 160, 66], "900 K": [156, 390, 217, 106]}}, "conductivity_over_relaxation_time_1e18_per_ohm_m_s": {"300 K": [0.1, 0.86, 5.9, 45], "600 K": [0.071, 0.68, 5.7, 44], "900 K": [0.081, 0.59, 5.3, 43]}, "conductivity_over_relaxation_time_by_axis_1e18_per_ohm_m_s": {"a": {"300 K": [0.14, 1.2, 7.9, 61], "600 K": [0.097, 0.93, 7.7, 59], "900 K": [0.11, 0.8, 7.2, 58]}, "c": {"300 K": [0.02, 0.2, 1.8, 12], "600 K": [0.018, 0.18, 1.7, 12], "900 K": [0.029, 0.17, 1.6, 13]}}, "undoped_seebeck_coefficient_microvolt_per_K": {"300 K": -527, "600 K": -310, "900 K": -215}, "undoped_seebeck_coefficient_with_scattering_by_density_of_states_microvolt_per_K": {"300 K": -962, "600 K": -518, "900 K": -352}, "undoped_seebeck_coefficient_by_axis_microvolt_per_K": {"a": {"300 K": -425, "600 K": -269, "900 K": -192}, "c": {"300 K": -937, "600 K": -478, "900 K": -315}}, "undoped_conductivity_over_relaxation_time_1e18_per_ohm_m_s": {"300 K": 5.2e-06, "600 K": 0.0058, "900 K": 0.081}, "undoped_conductivity_over_relaxation_time_by_axis_1e18_per_ohm_m_s": {"a": {"300 K": 6.2e-06, "600 K": 0.007, "900 K": 0.098}, "c": {"300 K": 3.1e-06, "600 K": 0.0035, "900 K": 0.046}}, "undoped_carriers_of_each_sign_per_cm3": {"300 K": 13000000000000.0, "600 K": 1.8e+16, "900 K": 2.9e+17}, "fermi_level_below_the_valence_band_top_eV": {"300 K": [-0.04, 0.04, 0.16, 0.44], "600 K": [-0.15, -0.03, 0.13, 0.44], "900 K": [-0.29, -0.12, 0.09, 0.42]}, "conductivity_mass_in_electron_masses": {"300 K": [0.28, 0.33, 0.48, 0.63], "600 K": [0.4, 0.42, 0.5, 0.64], "900 K": [0.48, 0.48, 0.53, 0.66]}, "seebeck_mass_in_electron_masses": {"300 K": [0.31, 0.36, 0.63, 0.95], "600 K": [0.49, 0.52, 0.7, 0.98], "900 K": [0.65, 0.67, 0.77, 1.0]}, "highest_power_factor_over_relaxation_time_1e10_W_per_m_K2_s": {"300 K": 5.4, "600 K": 18, "900 K": 33}, "doping_at_that_power_factor_per_cm3": {"300 K": 4e+20, "600 K": 4e+20, "900 K": 5e+20}, "seebeck_coefficient_at_that_power_factor_microvolt_per_K": {"300 K": 54, "600 K": 96, "900 K": 117}, "with_a_coefficient_of_at_least_100_microvolt_per_K": {"highest_power_factor_over_relaxation_time_1e10_W_per_m_K2_s": {"300 K": 3.5, "600 K": 18}, "doping_at_that_power_factor_per_cm3": {"300 K": 5e+19, "600 K": 3e+20}, "seebeck_coefficient_at_that_power_factor_microvolt_per_K": {"300 K": 101, "600 K": 101}}, "gap_of_these_bands_eV": 0.61}, "structure": {"cell": {"a": 4.065, "c": 20.116}, "sites": [["In", "3a", 0, 0, 0], ["Ga", "3a", 0, 0, 0.4948], ["As", "3a", 0, 0, 0.6158], ["P", "3a", 0, 0, 0.1266]], "relaxed_in": "r²SCAN+rVV10", "starting_structure": "a calculated one from the Alexandria database"}, "ground_state": {"method": "r²SCAN+rVV10", "program": "dft", "energy_above_hull_meV_per_atom": 88, "magnetic_order": "none"}, "notes_on_the_results": {"notes": ["The bands are r²SCAN's, corrected by a fit to HSE06's own levels at 60 k-points. Near the edges the fit misses a point that is left out of it by about 1 meV, on average.", "The bands have a gap of 0.61 eV, against a gap of 0.27 eV in r²SCAN with spin–orbit coupling.", "Within 0.3 eV of their top, the valence bands have maxima at Γ (one valley) and at Γ (one valley, 0.20 eV lower).", "The undoped crystal's own electrons and holes change the coefficient by 10 μV/K or more up to 10¹⁸ per cm³ at 900 K, and the second set's often at heavier doping and lower temperature too. Those values hang on the gap, and on giving electrons and holes the same relaxation time.", "The highest power factor is sought among the dopings of 10¹⁷ to 10²¹ per cm³ that give the coefficient the carriers' own sign, and leave the Fermi level within 0.5 eV of the gap. At 300 and 600 K its coefficient is under 100 μV/K in size, so the carriers' own conduction of heat would leave a poor thermoelectric.", "The remaining notes are on the crystal's structure and ground state.", "In r²SCAN+rVV10, a gap as narrow as this crystal's is often half the real one, or less."]}, "run_times": {"this_property": ["r²SCAN single point, 2 runs (4 atoms): 4 s (108 k-points) and 9 s (500 k-points) on 4 vCPUs (AMD EPYC).", "r²SCAN single point with band energies, 4 runs (4 atoms, 256 k-points): from 7 s (bands at 19 k-points) to 12 s (bands at 150 k-points) on 4 vCPUs (AMD EPYC), summing to 36 s.", "r²SCAN+SOC single point with band energies, 4 runs (4 atoms, 196 k-points): from 16 s (bands at 12 k-points) to 25 s (bands at 58 k-points) on 4 vCPUs (AMD EPYC), summing to 81 s.", "r²SCAN+SOC single point with band energies (4 atoms, 196 k-points, bands at 85 k-points): 13 s on 16 vCPUs (AMD EPYC).", "Gaussian-process model of a hybrid's correction to the bands, 3 runs: 1 to 2 s each on 4 vCPUs (AMD EPYC), summing to 5 s.", "HSE06+SOC single point with band energies, 2 runs (4 atoms, 75 k-points, light settings): 55 s (bands at 20 k-points) and 80 s (bands at 28 k-points) on 16 vCPUs (AMD EPYC).", "BoltzTraP2, band interpolation and Boltzmann transport (4 atoms, 10 bands, 175 irreducible k-points): 23 s on 4 vCPUs (AMD EPYC).", "BoltzTraP2, band interpolation and search for valleys (4 atoms, 10 bands, 175 irreducible k-points): 21 s on 4 vCPUs (AMD EPYC).", "Together these used 51 vCPU-minutes."]}}